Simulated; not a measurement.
{"formula": "La2YSnC", "space_group": "P4/mmm", "property": "Bader charges", "method": {"name": "r²SCAN, with Bader's analysis of the density", "program": "our DFT code", "known_error": "In our tests on over 100 crystals, our DFT code's and VASP's mean charges of an element differed by 0.01 e in the median, and by about 0.3 e at most, in perchlorates, where our DFT code's match a calculation with all the electrons."}, "notes": ["A Bader charge is not an oxidation state: in a salt it's usually smaller, and in an alloy it also counts how the atoms share the space.", "Our own script averages the atoms' charges, and gives any maximum of the density on a bond between two like atoms of a non-metal or metalloid to those atoms.", "Electrons between the atoms, as in an electride, count as an atom's unless the density has a maximum there.", "The values leave out spin–orbit coupling."], "values": {"mean_charges_e": {"La": 1.35, "Y": 1.55, "Sn": -2.09, "C": -2.16}, "mean_basin_volumes_Å3": {"La": 24.4, "Y": 18.7, "Sn": 48.2, "C": 18.8}}, "structure": {"cell": {"a": 5.217, "c": 4.943}, "sites": [["La", "2e", 0, 0.5, 0.5], ["Y", "1a", 0, 0, 0], ["Sn", "1c", 0.5, 0.5, 0], ["C", "1b", 0, 0, 0.5]], "relaxed_in": "r²SCAN", "starting_structure": "a calculated one from the Alexandria database"}, "ground_state": {"method": "r²SCAN", "program": "our DFT code", "energy_above_hull_meV_per_atom": 37, "magnetic_order": "none"}, "run_times": {"this_property": ["Our DFT code, r²SCAN single point with Bader charges (5 atoms, 640 k-points): 14 s on 4 vCPUs (AMD EPYC)."]}}